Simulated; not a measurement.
{"material": "Fd-3m La₂Hf₂O₇(110) on Fm-3m Au(111)", "what": "A dielectric film's permittivity, and the inverse capacitance of its ideal interface, calculated in r²SCAN+rVV10", "check_against_measurements": "The interface capacitance from this method failed its check against measurements, so it is only an ideal, abrupt interface's and shouldn't be taken for a real device's. On six measured capacitors it did worse than guessing, being about 60 m²/F too low for two of amorphous Al₂O₃, for which sapphire stood in, and from 7 too low to 9 too high for the others. The permittivities were far better than guessing, but also missed the bars that were set beforehand: the static one through a few crystals with soft modes, and the electronic one narrowly.", "cell": {"method": "Both lattices are from r²SCAN+rVV10 in VASP, and the electrode is strained to fit the film. This is the pair's smallest fit, whose faces needn't be those that would grow. The learned potential PET-MAD, with D3's dispersion, relaxed 32 placings and chose the endings and how the two lie. r²SCAN+rVV10 in our DFT code then relaxed the stack to 0.01 eV/Å, within any symmetry that it nearly had, and with the electrode's last 3 Å held where that potential left it. The DFT runs have no spin. It wasn't searched for unstable modes, and nothing tests whether the two would react.", "film": {"bulk_lattice_lengths_A": [10.736, 10.736, 10.736], "atoms": 132, "thickness_between_outer_atoms_A": 23.2, "plane_at_the_interface_before_relaxing": "1 La and 1 Hf and 2 O"}, "electrode": {"bulk_lattice_lengths_A": [4.112, 4.112, 4.112], "atoms": 55, "thickness_between_outer_atoms_A": 9.6, "plane_at_the_interface_before_relaxing": "11 Au", "strain_in_the_plane": "+3.9% and −2.6%"}, "shortest_distance_across": "2.24 Å, from the electrode's Au to the film's O"}, "definitions": "The permittivity is along the film's normal. For a film of thickness t, 1/C per area is t/(ε ε₀) plus this one interface's inverse capacitance, and a capacitor's other interface adds its own. t counts from where the film would begin if all its atoms had the density of its middle, and each Å by which that plane is moved into the film adds 11.29/ε m²/F. A negative value only means that the film acts thinner than t. The added oxide thickness is the same quantity in Å of SiO₂. The electrode's imperfect screening is included. A small part of that, the Fermi level's rise within its bands, was worked out from its levels outside the program. Here t counts from 2.36 Å above the electrode's highest atom. Our DFT code's own output counts t from the input's dielectric_boundary, midway between the two sides, and lacks that small part, so it prints another value.", "with_relaxed_ions": {"method": "r²SCAN+rVV10, on 4×3 k-points with 0.15 eV of Gaussian smearing. A charged sheet over the film draws in 3×10¹² electrons per cm², and the values come from a straight line through the potential's change in the film. The ions relax in its field, at 0 K, with the film free along its normal and in shear but clamped in its plane. Constant forces cancel those that the first relaxation left.", "program": "Our DFT code (PAW, 500 eV)", "known_error": "The permittivity was a median of 4% from measurements at room temperature, on 39 crystals, but four of the five measured above 30 came out 18 to 110% too high. The inverse capacitance failed its check, and in trials on about 40 stacks a thicker film, a tighter relaxation or an electrode's finer k-mesh moved it by up to 0.8 m²/F, but for one that then fell into another structure.", "errors_from_the_lines_bend_and_any_leak_alone": {"permittivity": 0.2, "inverse_capacitance_m2_per_F": 0.05}, "static_permittivity": 25.1, "inverse_interface_capacitance_m2_per_F": 3.8, "added_oxide_thickness_A": 1.3}, "with_frozen_ions": {"method": "r²SCAN+rVV10, on 4×3 k-points with 0.15 eV of Gaussian smearing. A charged sheet over the film draws in 3×10¹² electrons per cm², and the values come from a straight line through the potential's change in the film. The ions are frozen.", "program": "Our DFT code (PAW, 500 eV)", "known_error": "The permittivity was 5% too high on average, against 36 measured crystals. This inverse capacitance wasn't compared with measurements. A k-mesh twice as fine moved it by up to 0.3 m²/F on ten electrodes. VASP repeated it within 0.5 on five of the six stacks that had a value in both codes.", "errors_from_the_lines_bend_and_any_leak_alone": {"permittivity": 0.01, "inverse_capacitance_m2_per_F": 0.09}, "electronic_permittivity": 4.33, "inverse_interface_capacitance_m2_per_F": 6.4, "added_oxide_thickness_A": 2.2}, "bulk_crystal": {"method": "The dielectric response of the film's bulk crystal in r²SCAN+rVV10, along the film's normal, at 0 K and in a fixed cell", "program": "our DFT code", "known_error": "Against measurements, the electronic value was 5% too high on average (41 crystals). The static one was a median of 5% off (43), but up to 60% too high where a mode is soft, and over three times too high in rutile.", "pressure_at_this_lattice_GPa": 0.4, "static_permittivity": 24.9, "electronic_permittivity": 4.33}, "structure": {"about": "As relaxed above. The first 132 atoms are the film's.", "cell_in_the_plane_A": [[7.592, 0.0], [0.0, 10.736]], "symbols": "O O La Hf O O La La Hf Hf O O O O O O O O O O La La Hf Hf O O O O La La Hf Hf O O O O O O O O O O La La Hf Hf O O O O La La Hf Hf O O O O O O O O O O La La Hf Hf O O O O La La Hf Hf O O O O O O O O O O La La Hf Hf O O O O La La Hf Hf O O O O O O O O O O La La Hf Hf O O O O La La Hf Hf O O O O O O O O La Hf O O Au Au Au Au Au Au Au Au Au Au Au Au Au Au Au Au Au Au Au Au Au Au Au Au Au Au Au Au Au Au Au Au Au Au Au Au Au Au Au Au Au Au Au Au Au Au Au Au Au Au Au Au Au Au Au", "positions_A": "2.17 2.93 40.89; 5.55 2.93 40.89; 7.66 4.38 40.69; 3.86 4.04 40.55; 5.34 5.55 40.35; 2.38 5.55 40.35; 5.78 1.54 38.91; 1.95 1.54 38.91; 5.67 6.72 38.73; 2.05 6.72 38.73; 7.66 3.10 38.85; 3.86 0.32 38.84; 3.86 7.63 38.80; 0.07 6.28 39.09; 3.86 3.38 38.73; 0.07 10.75 38.84; 5.46 5.48 37.23; 6.13 8.24 37.41; 1.60 8.24 37.41; 2.26 5.48 37.23; 3.86 9.54 37.16; 7.66 4.04 36.78; 3.86 4.13 36.80; 7.66 9.65 37.11; 2.30 2.84 36.54; 1.64 10.87 36.55; 6.08 10.87 36.55; 5.42 2.84 36.54; 1.94 6.96 35.02; 5.79 6.96 35.02; 1.97 1.46 35.01; 5.76 1.46 35.01; 3.86 8.26 35.11; 7.66 5.57 35.01; 7.66 2.36 35.01; 3.86 0.68 34.97; 7.66 8.72 35.08; 3.86 5.09 35.01; 1.63 10.89 33.44; 2.30 2.85 33.46; 5.42 2.85 33.46; 6.10 10.89 33.44; 7.66 4.23 33.09; 3.86 9.59 33.18; 0.07 9.55 33.16; 3.86 4.18 33.11; 6.11 8.21 32.82; 5.42 5.54 32.78; 2.30 5.54 32.78; 1.62 8.21 32.82; 5.76 1.51 31.23; 1.96 1.51 31.23; 5.76 6.88 31.23; 1.97 6.88 31.23; 7.66 2.86 31.22; 3.86 10.90 31.25; 3.86 7.75 31.24; 0.07 6.03 31.22; 3.86 3.33 31.22; 0.07 10.41 31.24; 5.42 5.55 29.67; 6.10 8.23 29.68; 1.63 8.23 29.68; 2.31 5.55 29.67; 3.86 9.55 29.36; 0.07 4.19 29.31; 3.86 4.20 29.31; 0.07 9.57 29.34; 2.30 2.86 28.98; 1.62 10.91 28.99; 6.11 10.91 28.99; 5.43 2.86 28.98; 1.97 6.88 27.43; 5.76 6.88 27.43; 1.96 1.51 27.43; 5.77 1.51 27.43; 3.87 8.23 27.44; 0.07 5.54 27.41; 0.07 2.38 27.42; 3.87 0.65 27.43; 0.07 8.71 27.44; 3.87 5.05 27.42; 1.63 0.17 25.87; 2.31 2.84 25.85; 5.42 2.84 25.85; 6.10 0.17 25.87; 0.07 4.21 25.49; 3.87 9.60 25.57; 0.07 9.56 25.54; 3.87 4.18 25.50; 6.10 8.22 25.20; 5.43 5.53 25.21; 2.30 5.53 25.21; 1.63 8.22 25.20; 5.74 1.58 23.64; 1.99 1.58 23.64; 5.78 6.83 23.65; 1.96 6.83 23.65; 7.66 2.88 23.57; 3.87 0.18 23.64; 3.87 7.72 23.64; 0.07 6.03 23.67; 3.86 3.36 23.59; 0.07 10.44 23.63; 5.44 5.52 22.10; 6.11 8.21 22.11; 1.63 8.22 22.11; 2.31 5.53 22.10; 3.87 9.38 21.88; 7.66 4.20 21.54; 3.87 4.28 21.58; 0.07 9.50 21.81; 2.30 2.89 21.31; 1.68 10.87 21.41; 6.05 10.87 21.43; 5.42 2.88 21.32; 2.01 6.86 19.73; 5.75 6.86 19.73; 1.88 1.41 19.94; 5.85 1.40 19.94; 3.88 8.44 19.80; 0.09 5.67 19.84; 7.65 2.31 19.83; 3.86 1.08 19.54; 0.08 8.72 19.88; 3.87 5.34 19.83; 1.56 10.88 18.40; 6.15 10.81 18.44; 3.82 9.88 18.02; 7.67 9.45 18.05; 6.09 8.13 17.70; 1.78 8.27 17.72; 0.59 7.30 6.00; 6.55 7.62 8.40; 6.96 6.00 10.77; 0.44 7.21 13.22; 6.19 7.41 15.58; 2.66 5.35 6.00; 1.03 5.67 8.40; 1.42 4.03 10.72; 2.49 5.25 13.07; 0.79 5.46 15.51; 5.42 6.33 6.00; 3.79 6.65 8.40; 4.22 5.03 10.77; 5.32 6.29 13.17; 3.51 6.36 15.47; 1.97 2.42 6.00; 0.34 2.74 8.40; 0.77 1.07 10.74; 1.83 2.40 13.05; 0.17 2.65 15.50; 4.73 3.40 6.00; 3.10 3.72 8.40; 3.51 2.11 10.69; 4.60 3.37 13.07; 2.91 3.57 15.54; 7.49 4.37 6.00; 5.86 4.69 8.40; 6.27 3.07 10.71; 7.33 4.31 13.09; 5.65 4.51 15.54; 1.28 10.23 6.00; 7.24 10.55 8.40; 0.08 8.87 10.72; 1.22 10.13 13.08; 7.14 10.54 15.32; 4.04 0.47 6.00; 2.41 0.79 8.40; 2.83 9.85 10.73; 3.93 0.51 12.95; 2.28 0.77 15.40; 6.80 1.45 6.00; 5.17 1.77 8.40; 5.60 0.11 10.70; 6.69 1.42 13.02; 5.02 1.70 15.46; 3.35 8.28 6.00; 1.72 8.60 8.40; 2.10 6.92 10.74; 3.19 8.11 13.07; 1.62 8.49 15.46; 6.11 9.25 6.00; 4.48 9.57 8.40; 4.87 7.90 10.74; 6.07 9.18 12.98; 4.39 9.59 15.10"}, "run_times": ["structure search with the learned potential PET-MAD and D3 (187 atoms): 287 s on 16 vCPUs (Intel Xeon).", "r²SCAN+rVV10 relaxation of the stack in our DFT code (187 atoms): 2,308 s on 32 vCPUs (AMD EPYC).", "r²SCAN+rVV10 gating of the stack with frozen ions in our DFT code (187 atoms): 1,177 s on 60 vCPUs (AMD EPYC).", "r²SCAN+rVV10 gating of the stack with relaxed ions in our DFT code (187 atoms): 6,892 s on 60 vCPUs (Intel Xeon).", "r²SCAN+rVV10 dielectric response of the bulk crystal in our DFT code (22 atoms): 177 s on 16 vCPUs (AMD EPYC)."]}